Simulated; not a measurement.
{"formula": "Cd2UWO8", "space_group": "Cmmm", "property": "spin–orbit splittings at the band edges", "method": {"name": "r²SCAN with spin–orbit coupling", "program": "dft", "known_error": "In our tests on 11 semiconductors with no atom heavier than tellurium, r²SCAN's split-off energies were typically 5% under the measured ones (in Carrier and Wei, arXiv:cond-mat/0403409), while its gaps are usually too narrow, and its spin splittings have had only one test against measurement (Sakano et al., arXiv:1205.3005)."}, "notes": ["The bands, and so the gap, were made self-consistent with spin–orbit coupling, with no atom moved.", "The crystal has an inversion, which with time reversal keeps every level twofold, so no band's spins are split.", "Coordinates of k are in the reciprocal axes of the conventional cell.", "The remaining notes are on the crystal's structure and ground state.", "Where empty 5f levels set the gap, that in r²SCAN can be far narrower than a hybrid functional's, and we haven't tested it against measurement.", "With spin–orbit coupling a gap in r²SCAN is usually too narrow, so it needn't be nearer the real one than the gap without."], "structure": {"cell": {"a": 6.883, "b": 7.173, "c": 6.566}, "sites": [["Cd", "4k", 0, 0, 0.2632], ["U", "2b", 0.5, 0, 0], ["W", "2c", 0.5, 0, 0.5], ["O", "4g", 0.2194, 0, 0], ["O", "4h", 0.2294, 0, 0.5], ["O", "8n", 0, 0.3242, 0.2713]], "relaxed_in": "r²SCAN", "starting_structure": "a calculated one from the Alexandria database"}, "values": {"r²SCAN_gap_without_the_coupling_eV": 1.84, "r²SCAN_gap_with_the_coupling_eV": 1.64, "valence_top_at": "Γ", "conduction_bottom_at": "zone-boundary point k = (0, 1, 0.5)", "valence_spin_splitting_meV": 0, "valence_spin_splitting_coefficient_α_eV_Å": 0, "conduction_spin_splitting_meV": 0, "conduction_spin_splitting_coefficient_α_eV_Å": 0}, "ground_state": {"method": "r²SCAN", "program": "dft", "energy_above_hull_meV_per_atom": 64, "magnetic_order": "none"}, "notes_on_the_results": {"notes": ["Without the coupling, the conduction edge at the zone-boundary point k = (0, 1, 0) has three levels within 756 meV. With it, the second pair of levels there lies 626 meV higher than the first, and the third 1.01 eV higher. The closest fit to one threefold level has a split-off energy of 560 meV. That doesn't count as a value, since they may be unrelated f levels of U.", "Without the coupling, the valence edge isn't a threefold level that lies clear of the other bands, so it gets no split-off energy."]}, "run_times": {"this_property": ["r²SCAN+SOC single point with band energies (12 atoms, 72 k-points, with a search for the band edges over many further k-points): 12 s on 16 vCPUs (Intel Xeon)."]}}